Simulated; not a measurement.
{"formula": "CsOs2O6", "space_group": "Fd-3m", "property": "relaxed structure and ground state", "method": {"name": "r²SCANh", "program": "dft", "in_general": "The crystal is relaxed with density functional theory in a plane-wave PAW code, using r²SCANh, a hybrid of r²SCAN with a tenth of exact exchange, with spin. DFT starts from a learned potential's guess (PET-MAD or PET-OMat) where that lies near the starting structure, and from the starting structure too where the guess goes far. A few collinear magnetic orders are tried wherever a moment survives, and the relaxation keeps the starting symmetry unless such an order lowers it. All this is at 0 K, for perfectly ordered crystals, without zero-point energy, spin–orbit coupling, a Hubbard U or long-range dispersion forces. Here r²SCAN relaxes each crystal first and searches its magnetic orders. r²SCANh then relaxes it again on a coarser k-mesh, and its energy is corrected to the usual mesh by the change that r²SCAN shows between the two. That leaves an error of about 2 meV per atom in an insulator, and up to 20 in a metal. Where both functionals give a crystal no moments and a gap of over 0.15 eV, and r²SCAN shows that the coarser mesh displaces its structure, that is corrected in the same way."}, "notes": ["r²SCANh began from r²SCAN's result, and ran on a coarser k-mesh. Its energy is corrected to the usual mesh by the change that r²SCAN shows between the two, which in a metal leaves it uncertain by 5 to 20 meV per atom."], "caution": "Some of these results are doubtful; see the notes after them.", "values": {"volume_Å3_per_atom": 14.46, "density_g_per_cm3": 7.77, "formation_energy_eV_per_atom": -1.292, "band_gap_eV": 0.0, "magnetic_order": "ferrimagnetic", "net_spin_moment_μB_per_formula_unit": 0.09, "largest_atomic_spin_moment_μB": 0.94}, "structure": {"origin_choice": 2, "cell": {"a": 10.136}, "sites": [["Cs", "8a", 0.125, 0.125, 0.125], ["Os", "16d", 0.5, 0.5, 0.5], ["O", "48f", 0.4354, 0.125, 0.125]], "relaxed_in": "r²SCANh", "starting_structure": "a calculated one from the Materials Project", "before_relaxation": {"space_group": "Fd-3m", "origin_choice": 2, "cell": {"a": 10.191}, "sites": [["Cs", "8a", 0.125, 0.125, 0.125], ["Os", "16d", 0.5, 0.5, 0.5], ["O", "48f", 0.436, 0.125, 0.125]]}}, "notes_on_the_results": {"notes": ["Relaxed CsOs₂O₆: space group Fd-3m, 18 atoms in the primitive cell, 14.46 Å³ per atom, 7.77 g/cm³", "Neighbours: Cs has 18 O (6 at 3.15 and 12 at 3.64 Å). Os has 6 O at 1.91 Å [OsO₆ octahedron]. O has 2 Os at 1.91 Å (140° apart) and 3 Cs (1 at 3.15 and 2 at 3.64 Å). The shortest Os–Os distance is 3.58 Å.", "Formation energy: −1.292 eV per atom, from bcc Cs (space group Im-3m), hcp Os (space group P6_3/mmc) and O₂ molecules.", "Magnetism: undecided, since r²SCANh can't rank its best parallel and opposed orders. The results here are for the one that is ferrimagnetic, with a net moment of 0.09 μB per formula unit (μ₀M = 0.008 T). Spins are opposed in 2/3 of the Os–Os pairs at 3.58 Å. The moments within atomic spheres, whose radii are about 0.4 of each atom's shortest bond and so grow with it, are Os 0.94 and −0.90; O 0.07, 0.00 and −0.04 μB. r²SCAN searched the magnetic orders from six collinear starts, and its best with opposed spins was then relaxed in r²SCANh, as were parallel spins. In r²SCANh it lies 60 meV per Os below them, give or take 90 on these k-meshes, which is too little to rank them. The order that can't be ranked against this one has a net moment. In r²SCAN itself, the best order with opposed spins lies 52 meV per Os below parallel spins.", "This state shifts atoms by up to 0.06 Å, which is averaged out in the structure above.", "r²SCAN had relaxed the crystal to 14.55 Å³ per atom.", "Band gap (r²SCANh): none, so it is a metal."], "on_the_method": {"caveats": ["Its ground state is ferrimagnetic by opposed spins, unequal in size or number, on sites that are all alike in the starting structure."]}}, "run_times": {"this_calculation": ["r²SCAN single point, 11 runs: from 13 s (18 atoms, 4×4×4 k-mesh, light settings) to 63 s (36 atoms, 16 k-points, spin-polarised) on 4 vCPUs (Intel Xeon), summing to 6.7 min.", "r²SCAN single point, 7 runs (36 atoms, spin-polarised): from 7 s (32 k-points, light settings) to 61 s (245 k-points) on 16 vCPUs (AMD EPYC), summing to 4.0 min.", "r²SCAN relaxation, 5 runs (spin-polarised): from 8 s (18 atoms, 6×6×6 k-mesh, 4 steps) to 33 s (36 atoms, 72 k-points, 7 steps) on 16 vCPUs, summing to 87 s.", "r²SCAN+U single point, 16 runs (18 atoms): from 6 s (4×4×4 k-mesh, light settings) to 43 s (4×4×4 k-mesh, spin-polarised) on 4 vCPUs (Intel Xeon), summing to 5.0 min.", "r²SCAN+U single point, 4 runs (spin-polarised): from 7 s to 26 s (both of those: 18 atoms, 7×7×7 k-mesh) on 16 vCPUs, summing to 51 s.", "r²SCAN+U search for the lowest filling of the orbitals, 2 runs (18 atoms, 2×2×2 k-mesh, spin-polarised, light settings): 17 s to 2.0 min each on 4 vCPUs (Intel Xeon).", "r²SCANh single point, 5 runs (36 atoms, 16 k-points, spin-polarised): 4.4 to 32 min each on 32 vCPUs, summing to 58 min.", "r²SCANh single point, 2 runs (18 atoms, 32 k-points): 40 to 95 s each on 16 vCPUs.", "PBEsol+U single point, 10 runs (36 atoms, 4 k-points, spin-polarised): 11 to 30 s each on 4 vCPUs (Intel Xeon), summing to 3.7 min.", "PBEsol+U search for the lowest filling of the orbitals, 2 runs (36 atoms, 4 k-points, spin-polarised, light settings): 2.3 to 8.8 min each on 4 vCPUs (Intel Xeon).", "r²SCANh relaxation, 2 runs (36 atoms, 16 k-points, spin-polarised, 5 steps): 22 to 28 min each on 32 vCPUs (AMD EPYC).", "Together these used 62 vCPU-hours."]}}